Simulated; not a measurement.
{"material": "amorphous Zr₀.₈Hf₀.₂O₁.₂₂N₀.₅₂ on Ge", "family": "amorphous insulators on silicon, germanium and other cubic channels", "design": {"channel": "Ge", "host": "Zr", "guest": "Hf", "share": 0.2, "nitrogen": 0.3}, "what": "one periodic stack of amorphous Zr₀.₈Hf₀.₂O₁.₂₂N₀.₅₂ and Ge(001), with two interfaces", "formula": "Hf9Zr37Ge88N28O66", "method": "A stack is periodic, with two abrupt interfaces on Ge(001), and has no native oxide, interlayer, hydrogen or fixed charge. The insulator has just enough extra anions to take the electrons of the faces' cut bonds. The insulator was melted and quenched between the faces by the learned potential PET-MAD, with every mass set to 25 u, under restraints that keep the channel whole, its back bonds free of anions, the anions apart and the film unpolarised. Then r²SCAN relaxed it for up to about eight steps at one k-point, with the channel's inner planes held, and lined up the two sides by the potentials at their atoms. The insulator's edges are medians over 6 cells of the glass alone, which PET-MAD quenched and r²SCAN relaxed. They are from PBE0 with 1/ε∞ of exact exchange, in one snapshot of PET-MAD's zero-point and 300 K vibrations. The channel's edges are HSE06's at r²SCAN's lattice, with the valence edge raised as spin–orbit coupling raises r²SCAN's. The code is our DFT code, but for the channel's lattice and spin–orbit shift and the glass's ε∞, which are VASP's.", "check_against_measurements": {"summary": "This method failed its check, against internal photoemission from one group on 12 channels and photoemission from seven groups on silicon. Between channels, a change in the insulator's conduction edge over the channel's valence edge was 0.68 eV off (root mean square), where 0.5 was allowed and predicting no change gives 0.70. A change of insulator was 0.69 eV off for electrons, against 0.64, and 0.87 for holes, against 0.92. Without silica, both were about twice as far off as predicting no change. Against internal photoemission, the conduction edges of insulators other than silica lay 0.5 eV too low on silicon, on average, and 0.5 eV too high on germanium. Barriers for holes were 0.7 eV too high on average, and Al₂O₃'s and HfO₂'s on silicon 0.9 to 2.3 eV too high. Nine of the alloy channels weren't compared, SiGe among them. The channel's gap, which the barrier for electrons subtracts, is unchecked, as are the density, the permittivity and the bonds.", "properties": {}}, "caveats": ["The potential feels no long-range field, and it sets where the ions near the interface end up, and so the interface's dipole. Melting eight pairs again in r²SCAN moved their mean barriers by up to 0.7 eV, and the standard errors leave that out.", "A stack has a gap if r²SCAN gives it over 0.3 eV at its one k-point. The others are averaged in, and the mean is unsound if they are the majority.", "By our own rule, a cell is partly crystallised if its cations' strongest Bragg peak is over half a perfect crystal's. Glassy ones have 0.15 to 0.4 of it, and some lie between.", "The hybrid's gaps of these glasses can miss those of real films by about 2 eV either way. Silica's is 9.9 eV against a measured 8.9 (Afanas'ev and Stesmans, 2000)."], "this_stack": {"electron_barrier_ev": 1.487, "hole_barrier_ev": 1.886, "r2scan_gap_at_one_k_point_ev": 0.534}, "mean_of_all_stacks": {"electron_barrier_ev": 1.471, "hole_barrier_ev": 1.901, "percent_with_a_gap": 60.0}, "partly_crystallised": false, "strongest_bragg_peak_of_the_cations": 0.269, "mean_atom_of_the_channel_faces": {"bonds_to_insulator_anions": 1.938, "bonds_to_insulator_cations": 0.125, "bonds_along_the_face": 0.0, "share_with_under_four_bonds": 0.062}, "largest_force_left_ev_angstrom": 0.731, "quench_ps": 13.8, "structure_from_learned_potential": {"lattice_angstrom": [[11.361, 0.0, 0.0], [0.0, 11.361, 0.0], [0.0, 0.0, 30.905]], "sites_fractional": [["Ge", 0.0033, 0.9785, 0.4556], ["Ge", 0.2714, 0.2627, 0.468], ["Ge", 0.0114, 0.5342, 0.469], ["Ge", 0.2435, 0.7457, 0.47], ["Ge", 0.5047, 0.0276, 0.458], ["Ge", 0.7258, 0.2208, 0.459], ["Ge", 0.4735, 0.4774, 0.4563], ["Ge", 0.7751, 0.7934, 0.4635], ["Ge", 0.1205, 0.3753, 0.4233], ["Ge", 0.3706, 0.1365, 0.4117], ["Ge", 0.1343, 0.8577, 0.4115], ["Ge", 0.3641, 0.6298, 0.416], ["Ge", 0.6258, 0.3726, 0.4142], ["Ge", 0.8821, 0.1242, 0.415], ["Ge", 0.6195, 0.8788, 0.4164], ["Ge", 0.8759, 0.6396, 0.4173], ["Ge", 0.0013, 0.2558, 0.3705], ["Ge", 0.2496, 0.9998, 0.3686], ["Ge", 0.9995, 0.7487, 0.3664], ["Ge", 0.244, 0.497, 0.3709], ["Ge", 0.5015, 0.2532, 0.3665], ["Ge", 0.7502, 0.0002, 0.3693], ["Ge", 0.4977, 0.749, 0.3701], ["Ge", 0.7533, 0.5041, 0.371], ["Ge", 0.125, 0.125, 0.3217], ["Ge", 0.375, 0.375, 0.3217], ["Ge", 0.125, 0.625, 0.3217], ["Ge", 0.375, 0.875, 0.3217], ["Ge", 0.625, 0.125, 0.3217], ["Ge", 0.875, 0.375, 0.3217], ["Ge", 0.625, 0.625, 0.3217], ["Ge", 0.875, 0.875, 0.3217], ["Ge", 0.0, 0.0, 0.2757], ["Ge", 0.25, 0.25, 0.2757], ["Ge", 0.0, 0.5, 0.2757], ["Ge", 0.25, 0.75, 0.2757], ["Ge", 0.5, 0.0, 0.2757], ["Ge", 0.75, 0.25, 0.2757], ["Ge", 0.5, 0.5, 0.2757], ["Ge", 0.75, 0.75, 0.2757], ["Ge", 0.125, 0.375, 0.2298], ["Ge", 0.375, 0.125, 0.2298], ["Ge", 0.125, 0.875, 0.2298], ["Ge", 0.375, 0.625, 0.2298], ["Ge", 0.625, 0.375, 0.2298], ["Ge", 0.875, 0.125, 0.2298], ["Ge", 0.625, 0.875, 0.2298], ["Ge", 0.875, 0.625, 0.2298], ["Ge", 0.0, 0.25, 0.1838], ["Ge", 0.25, 0.0, 0.1838], ["Ge", 0.0, 0.75, 0.1838], ["Ge", 0.25, 0.5, 0.1838], ["Ge", 0.5, 0.25, 0.1838], ["Ge", 0.75, 0.0, 0.1838], ["Ge", 0.5, 0.75, 0.1838], ["Ge", 0.75, 0.5, 0.1838], ["Ge", 0.125, 0.125, 0.1379], ["Ge", 0.375, 0.375, 0.1379], ["Ge", 0.125, 0.625, 0.1379], ["Ge", 0.375, 0.875, 0.1379], ["Ge", 0.625, 0.125, 0.1379], ["Ge", 0.875, 0.375, 0.1379], ["Ge", 0.625, 0.625, 0.1379], ["Ge", 0.875, 0.875, 0.1379], ["Ge", 0.0066, 0.0004, 0.0922], ["Ge", 0.2556, 0.2488, 0.0873], ["Ge", 0.0055, 0.5005, 0.0892], ["Ge", 0.2505, 0.7507, 0.0884], ["Ge", 0.4992, 1.0, 0.0914], ["Ge", 0.7548, 0.2476, 0.0929], ["Ge", 0.4983, 0.5015, 0.0878], ["Ge", 0.7503, 0.7465, 0.0906], ["Ge", 0.1391, 0.3845, 0.0406], ["Ge", 0.3836, 0.1172, 0.0395], ["Ge", 0.1369, 0.8931, 0.0427], ["Ge", 0.3725, 0.6279, 0.0385], ["Ge", 0.6353, 0.3696, 0.0457], ["Ge", 0.8874, 0.1293, 0.0479], ["Ge", 0.6217, 0.8727, 0.0465], ["Ge", 0.8825, 0.6314, 0.043], ["Ge", 0.0026, 0.2612, 0.9988], ["Ge", 0.2751, 0.9902, 0.9852], ["Ge", 0.9821, 0.7945, 0.0012], ["Ge", 0.2648, 0.4965, 0.9855], ["Ge", 0.555, 0.2073, 0.9999], ["Ge", 0.7611, 0.9963, 0.0077], ["Ge", 0.4859, 0.7742, 0.9946], ["Ge", 0.777, 0.4789, 0.0002], ["O", 0.0516, 0.14, 0.8225], ["Zr", 0.9394, 0.9374, 0.5443], ["O", 0.127, 0.6305, 0.4912], ["Zr", 0.8861, 0.3581, 0.5588], ["N", 0.4706, 0.5353, 0.609], ["Zr", 0.162, 0.7126, 0.9073], ["O", 0.5291, 0.0499, 0.5772], ["Zr", 0.6284, 0.897, 0.5894], ["N", 0.7322, 0.5027, 0.9455], ["O", 0.9371, 0.6136, 0.6888], ["O", 0.8403, 0.9015, 0.833], ["Hf", 0.7037, 0.3237, 0.8278], ["Zr", 0.4037, 0.175, 0.6126], ["N", 0.6115, 0.1258, 0.4842], ["Zr", 0.8368, 0.106, 0.6243], ["Zr", 0.6436, 0.1297, 0.9016], ["Hf", 0.4501, 0.3764, 0.9142], ["O", 0.328, 0.6877, 0.7834], ["O", 0.7277, 0.3979, 0.6823], ["Zr", 0.9118, 0.8682, 0.9074], ["O", 0.1519, 0.1383, 0.7436], ["N", 0.0096, 0.3536, 0.6112], ["Zr", 0.6357, 0.3807, 0.6277], ["O", 0.9795, 0.7647, 0.5405], ["Zr", 0.0036, 0.0409, 0.719], ["Zr", 0.4905, 0.7609, 0.7944], ["O", 0.5324, 0.9861, 0.895], ["Zr", 0.1298, 0.6751, 0.5632], ["Zr", 0.8911, 0.7653, 0.6545], ["N", 0.2513, 0.0688, 0.59], ["O", 0.3354, 0.6096, 0.7004], ["N", 0.2706, 0.1075, 0.8488], ["Zr", 0.4264, 0.4569, 0.547], ["N", 0.3579, 0.1492, 0.6797], ["N", 0.7631, 0.2486, 0.5974], ["O", 0.7828, 0.25, 0.8857], ["O", 0.8909, 0.3671, 0.9795], ["N", 0.759, 0.4842, 0.8579], ["O", 0.5625, 0.7434, 0.8537], ["O", 0.1975, 0.5689, 0.6264], ["Zr", 0.1536, 0.4565, 0.8753], ["N", 0.8547, 0.2588, 0.7968], ["Zr", 0.5091, 0.2198, 0.7057], ["N", 0.4441, 0.4366, 0.7797], ["O", 0.8735, 0.1512, 0.689], ["O", 0.4971, 0.4116, 0.6891], ["N", 0.0392, 0.7818, 0.9477], ["O", 0.3802, 0.3944, 0.9742], ["Zr", 0.8313, 0.6423, 0.5605], ["Hf", 0.3567, 0.9727, 0.8841], ["O", 0.7459, 0.798, 0.7045], ["O", 0.3081, 0.6039, 0.5508], ["Zr", 0.389, 0.2999, 0.8199], ["O", 0.5152, 0.7882, 0.5563], ["Hf", 0.1174, 0.1407, 0.8919], ["O", 0.7769, 0.4801, 0.7586], ["O", 0.4127, 0.164, 0.774], ["O", 0.5413, 0.2406, 0.9434], ["Zr", 0.6002, 0.8922, 0.6927], ["O", 0.0524, 0.2075, 0.9496], ["O", 0.579, 0.6455, 0.7573], ["O", 0.9271, 0.5168, 0.5189], ["Zr", 0.6423, 0.171, 0.5508], ["O", 0.2489, 0.1824, 0.5173], ["O", 0.4458, 0.839, 0.7275], ["O", 0.3992, 0.9731, 0.4953], ["O", 0.1323, 0.6268, 0.7506], ["Zr", 0.3428, 0.4717, 0.652], ["O", 0.2142, 0.3829, 0.8031], ["O", 0.2232, 0.8566, 0.6727], ["O", 0.6698, 0.1002, 0.9771], ["O", 0.7701, 0.2743, 0.5115], ["O", 0.0499, 0.3121, 0.8727], ["Zr", 0.8768, 0.0831, 0.8291], ["O", 0.9626, 0.8723, 0.7055], ["N", 0.7826, 0.7397, 0.8873], ["O", 0.183, 0.6127, 0.8464], ["Hf", 0.2535, 0.9869, 0.5303], ["O", 0.6469, 0.8783, 0.7849], ["Zr", 0.2871, 0.5062, 0.7598], ["O", 0.499, 0.5273, 0.8945], ["O", 0.7602, 0.4874, 0.5835], ["N", 0.9759, 0.6349, 0.6063], ["Zr", 0.2057, 0.2275, 0.6858], ["O", 0.7659, 0.0125, 0.5652], ["Zr", 0.8226, 0.2991, 0.7293], ["Zr", 0.1218, 0.2275, 0.5758], ["Hf", 0.5568, 0.0463, 0.789], ["Hf", 0.6417, 0.6211, 0.906], ["O", 0.5726, 0.7211, 0.9523], ["Zr", 0.152, 0.9477, 0.6254], ["Zr", 0.0346, 0.3067, 0.7969], ["O", 0.7039, 0.9786, 0.6458], ["O", 0.9883, 0.0227, 0.8868], ["Zr", 0.402, 0.7151, 0.5918], ["N", 0.3663, 0.382, 0.4857], ["N", 0.2105, 0.5454, 0.9331], ["O", 0.2711, 0.823, 0.8782], ["O", 0.9761, 0.893, 0.6175], ["N", 0.2804, 0.3157, 0.6173], ["N", 0.5364, 0.2798, 0.8583], ["N", 0.4205, 0.9428, 0.8113], ["Zr", 0.596, 0.4797, 0.7406], ["O", 0.026, 0.7643, 0.8636], ["O", 0.5195, 0.302, 0.5668], ["Zr", 0.273, 0.0419, 0.7897], ["O", 0.2482, 0.3945, 0.7076], ["O", 0.1845, 0.8793, 0.7699], ["O", 0.6366, 0.2935, 0.7588], ["O", 0.996, 0.484, 0.8124], ["N", 0.8677, 0.916, 0.4802], ["N", 0.2265, 0.8235, 0.5771], ["O", 0.7409, 0.7291, 0.5142], ["Zr", 0.8332, 0.8518, 0.764], ["Zr", 0.8871, 0.6215, 0.85], ["N", 0.9905, 0.3698, 0.7315], ["N", 0.5632, 0.2201, 0.6457], ["Zr", 0.0374, 0.5058, 0.6446], ["O", 0.5168, 0.8332, 0.6388], ["O", 0.0959, 0.0977, 0.6615], ["N", 0.246, 0.0466, 0.932], ["O", 0.5361, 0.5306, 0.5067], ["O", 0.3044, 0.3505, 0.8799], ["O", 0.7597, 0.9847, 0.907], ["O", 0.3778, 0.8703, 0.969], ["O", 0.5888, 0.0547, 0.7238], ["O", 0.7633, 0.7639, 0.6059], ["O", 0.9835, 0.0996, 0.5843], ["Zr", 0.8559, 0.405, 0.91], ["Hf", 0.6753, 0.885, 0.8601], ["Zr", 0.9457, 0.5451, 0.7509], ["N", 0.8863, 0.0219, 0.7661], ["Zr", 0.1178, 0.7353, 0.8035], ["O", 0.8627, 0.898, 0.9787], ["O", 0.9814, 0.5322, 0.8969], ["N", 0.6793, 0.0863, 0.8338], ["Hf", 0.2873, 0.7683, 0.7219], ["N", 0.9301, 0.7088, 0.7877], ["N", 0.0825, 0.9961, 0.5079], ["O", 0.0295, 0.2922, 0.528]]}, "structure_after_r2scan": {"lattice_angstrom": [[11.361, 0.0, 0.0], [0.0, 11.361, 0.0], [0.0, 0.0, 30.905]], "sites_fractional": [["Ge", 0.0026, 0.9715, 0.4563], ["Ge", 0.2745, 0.2602, 0.466], ["Ge", 0.0119, 0.5317, 0.4705], ["Ge", 0.2431, 0.741, 0.4739], ["Ge", 0.5056, 0.0248, 0.4586], ["Ge", 0.7274, 0.2178, 0.4596], ["Ge", 0.4737, 0.4746, 0.4595], ["Ge", 0.7754, 0.7863, 0.4639], ["Ge", 0.1204, 0.3747, 0.423], ["Ge", 0.3726, 0.1322, 0.4108], ["Ge", 0.1376, 0.8547, 0.4116], ["Ge", 0.3644, 0.6279, 0.4171], ["Ge", 0.6263, 0.3732, 0.415], ["Ge", 0.8829, 0.122, 0.4147], ["Ge", 0.6195, 0.8745, 0.4168], ["Ge", 0.877, 0.6346, 0.4172], ["Ge", 0.0014, 0.2544, 0.3702], ["Ge", 0.2488, 0.9981, 0.3681], ["Ge", 0.9999, 0.7484, 0.3672], ["Ge", 0.2453, 0.497, 0.3714], ["Ge", 0.5023, 0.2532, 0.3672], ["Ge", 0.7494, 0.9983, 0.3701], ["Ge", 0.4967, 0.7468, 0.3701], ["Ge", 0.7527, 0.5025, 0.3704], ["Ge", 0.125, 0.125, 0.3217], ["Ge", 0.375, 0.375, 0.3217], ["Ge", 0.125, 0.625, 0.3217], ["Ge", 0.375, 0.875, 0.3217], ["Ge", 0.625, 0.125, 0.3217], ["Ge", 0.875, 0.375, 0.3217], ["Ge", 0.625, 0.625, 0.3217], ["Ge", 0.875, 0.875, 0.3217], ["Ge", 0.0, 0.0, 0.2757], ["Ge", 0.25, 0.25, 0.2757], ["Ge", 0.0, 0.5, 0.2757], ["Ge", 0.25, 0.75, 0.2757], ["Ge", 0.5, 0.0, 0.2757], ["Ge", 0.75, 0.25, 0.2757], ["Ge", 0.5, 0.5, 0.2757], ["Ge", 0.75, 0.75, 0.2757], ["Ge", 0.125, 0.375, 0.2298], ["Ge", 0.375, 0.125, 0.2298], ["Ge", 0.125, 0.875, 0.2298], ["Ge", 0.375, 0.625, 0.2298], ["Ge", 0.625, 0.375, 0.2298], ["Ge", 0.875, 0.125, 0.2298], ["Ge", 0.625, 0.875, 0.2298], ["Ge", 0.875, 0.625, 0.2298], ["Ge", 0.0, 0.25, 0.1838], ["Ge", 0.25, 0.0, 0.1838], ["Ge", 0.0, 0.75, 0.1838], ["Ge", 0.25, 0.5, 0.1838], ["Ge", 0.5, 0.25, 0.1838], ["Ge", 0.75, 0.0, 0.1838], ["Ge", 0.5, 0.75, 0.1838], ["Ge", 0.75, 0.5, 0.1838], ["Ge", 0.125, 0.125, 0.1379], ["Ge", 0.375, 0.375, 0.1379], ["Ge", 0.125, 0.625, 0.1379], ["Ge", 0.375, 0.875, 0.1379], ["Ge", 0.625, 0.125, 0.1379], ["Ge", 0.875, 0.375, 0.1379], ["Ge", 0.625, 0.625, 0.1379], ["Ge", 0.875, 0.875, 0.1379], ["Ge", 0.0046, 0.0011, 0.0932], ["Ge", 0.2536, 0.2509, 0.0883], ["Ge", 0.0035, 0.5012, 0.0899], ["Ge", 0.2497, 0.7482, 0.0891], ["Ge", 0.4978, 0.0003, 0.0924], ["Ge", 0.7518, 0.2488, 0.0937], ["Ge", 0.495, 0.5015, 0.088], ["Ge", 0.748, 0.7472, 0.0917], ["Ge", 0.1323, 0.3818, 0.041], ["Ge", 0.3789, 0.1177, 0.0415], ["Ge", 0.1292, 0.8857, 0.0447], ["Ge", 0.3667, 0.6243, 0.0372], ["Ge", 0.6281, 0.3671, 0.0463], ["Ge", 0.8812, 0.1273, 0.049], ["Ge", 0.6167, 0.8702, 0.0475], ["Ge", 0.8762, 0.6296, 0.0442], ["Ge", 0.991, 0.2599, 0.0007], ["Ge", 0.264, 0.9888, 0.9914], ["Ge", 0.9741, 0.7911, 0.0023], ["Ge", 0.2549, 0.4886, 0.985], ["Ge", 0.5478, 0.2049, 0.0004], ["Ge", 0.754, 0.9956, 0.0097], ["Ge", 0.4798, 0.7751, 0.9954], ["Ge", 0.7681, 0.4778, 0.0032], ["O", 0.0452, 0.1223, 0.8223], ["Zr", 0.9379, 0.9293, 0.5454], ["O", 0.1245, 0.6288, 0.4924], ["Zr", 0.8915, 0.3443, 0.5602], ["N", 0.4608, 0.5405, 0.61], ["Zr", 0.1457, 0.7029, 0.9077], ["O", 0.5308, 0.0491, 0.5781], ["Zr", 0.6271, 0.8897, 0.5905], ["N", 0.7194, 0.4999, 0.9489], ["O", 0.9221, 0.5872, 0.6906], ["O", 0.8158, 0.8874, 0.8313], ["Hf", 0.6936, 0.3227, 0.828], ["Zr", 0.4031, 0.1826, 0.6093], ["N", 0.615, 0.121, 0.484], ["Zr", 0.8515, 0.0806, 0.6317], ["Zr", 0.6335, 0.1236, 0.9016], ["Hf", 0.4379, 0.367, 0.9133], ["O", 0.3022, 0.6922, 0.7785], ["O", 0.6981, 0.3915, 0.6881], ["Zr", 0.8947, 0.8609, 0.9091], ["O", 0.1471, 0.1296, 0.7465], ["N", 0.025, 0.3397, 0.6139], ["Zr", 0.6563, 0.3532, 0.6256], ["O", 0.9734, 0.7573, 0.5439], ["Zr", 0.0336, 0.9828, 0.7262], ["Zr", 0.4756, 0.7569, 0.7925], ["O", 0.5177, 0.9825, 0.8973], ["Zr", 0.1297, 0.6705, 0.5673], ["Zr", 0.8801, 0.746, 0.6563], ["N", 0.2465, 0.075, 0.5905], ["O", 0.3084, 0.6153, 0.6957], ["N", 0.2558, 0.0902, 0.8571], ["Zr", 0.4192, 0.4487, 0.5515], ["N", 0.3179, 0.1903, 0.6755], ["N", 0.7737, 0.2295, 0.5997], ["O", 0.7659, 0.2485, 0.8875], ["O", 0.8792, 0.3671, 0.9828], ["N", 0.7442, 0.4804, 0.8622], ["O", 0.5504, 0.7352, 0.8508], ["O", 0.1913, 0.5632, 0.6222], ["Zr", 0.1379, 0.4487, 0.8745], ["N", 0.8382, 0.2373, 0.7981], ["Zr", 0.4764, 0.2208, 0.7063], ["N", 0.426, 0.4515, 0.7831], ["O", 0.8327, 0.1465, 0.6902], ["O", 0.4523, 0.4119, 0.6981], ["N", 0.0239, 0.7745, 0.9483], ["O", 0.3648, 0.3824, 0.9733], ["Zr", 0.8314, 0.6334, 0.5613], ["Hf", 0.3417, 0.9646, 0.894], ["O", 0.7322, 0.7867, 0.7034], ["O", 0.3055, 0.6071, 0.5496], ["Zr", 0.3813, 0.3081, 0.8176], ["O", 0.5163, 0.7874, 0.5559], ["Hf", 0.0996, 0.1294, 0.8946], ["O", 0.7546, 0.4561, 0.7678], ["O", 0.3912, 0.1595, 0.7766], ["O", 0.5264, 0.231, 0.944], ["Zr", 0.5906, 0.8894, 0.6932], ["O", 0.0289, 0.2056, 0.9503], ["O", 0.5678, 0.6428, 0.7546], ["O", 0.9302, 0.5072, 0.5201], ["Zr", 0.6534, 0.1565, 0.551], ["O", 0.2466, 0.1724, 0.5131], ["O", 0.4313, 0.834, 0.7239], ["O", 0.3999, 0.9724, 0.4961], ["O", 0.1083, 0.5991, 0.7546], ["Zr", 0.3356, 0.4631, 0.6483], ["O", 0.2018, 0.3685, 0.7938], ["O", 0.1842, 0.8882, 0.6815], ["O", 0.6646, 0.1012, 0.9791], ["O", 0.778, 0.2652, 0.5123], ["O", 0.046, 0.2979, 0.8721], ["Zr", 0.8677, 0.0634, 0.8258], ["O", 0.9538, 0.8286, 0.7102], ["N", 0.7691, 0.7322, 0.889], ["O", 0.1665, 0.606, 0.8461], ["Hf", 0.2529, 0.9875, 0.5301], ["O", 0.6261, 0.8757, 0.779], ["Zr", 0.2693, 0.5032, 0.7527], ["O", 0.4853, 0.5219, 0.8992], ["O", 0.7704, 0.4718, 0.5851], ["N", 0.9728, 0.629, 0.6099], ["Zr", 0.1504, 0.2306, 0.6933], ["O", 0.767, 0.0001, 0.5647], ["Zr", 0.7982, 0.2775, 0.7314], ["Zr", 0.1382, 0.2333, 0.5727], ["Hf", 0.5416, 0.0446, 0.7882], ["Hf", 0.6303, 0.613, 0.9079], ["O", 0.5617, 0.7243, 0.9515], ["Zr", 0.1353, 0.9583, 0.624], ["Zr", 0.0217, 0.2897, 0.7977], ["O", 0.7019, 0.9697, 0.6469], ["O", 0.969, 0.0135, 0.8869], ["Zr", 0.4018, 0.713, 0.5915], ["N", 0.3695, 0.3742, 0.4862], ["N", 0.1937, 0.5359, 0.9335], ["O", 0.2651, 0.8119, 0.886], ["O", 0.9529, 0.8939, 0.6224], ["N", 0.3041, 0.3355, 0.5941], ["N", 0.5268, 0.2774, 0.8581], ["N", 0.4075, 0.9353, 0.8097], ["Zr", 0.5785, 0.4746, 0.7425], ["O", 0.0123, 0.759, 0.8633], ["O", 0.5429, 0.2995, 0.5684], ["Zr", 0.2585, 0.0376, 0.7967], ["O", 0.1919, 0.4117, 0.695], ["O", 0.1542, 0.8808, 0.7698], ["O", 0.6079, 0.2797, 0.7625], ["O", 0.9811, 0.4637, 0.8147], ["N", 0.869, 0.9071, 0.4804], ["N", 0.2173, 0.8241, 0.583], ["O", 0.7435, 0.7148, 0.5131], ["Zr", 0.8164, 0.8329, 0.7635], ["Zr", 0.8716, 0.6145, 0.8521], ["N", 0.9723, 0.3459, 0.7327], ["N", 0.5468, 0.2201, 0.6488], ["Zr", 0.0402, 0.495, 0.6484], ["O", 0.5091, 0.8298, 0.6386], ["O", 0.0516, 0.0867, 0.6695], ["N", 0.226, 0.0426, 0.939], ["O", 0.5336, 0.5252, 0.5089], ["O", 0.2947, 0.3531, 0.876], ["O", 0.7431, 0.9723, 0.9099], ["O", 0.3746, 0.8784, 0.9724], ["O", 0.5585, 0.0518, 0.7221], ["O", 0.7545, 0.7486, 0.6058], ["O", 0.0026, 0.0808, 0.5859], ["Zr", 0.8401, 0.3998, 0.9127], ["Hf", 0.6565, 0.8788, 0.8622], ["Zr", 0.9263, 0.5234, 0.7531], ["N", 0.8932, 0.9957, 0.7644], ["Zr", 0.0975, 0.7226, 0.8023], ["O", 0.8556, 0.8969, 0.9812], ["O", 0.9685, 0.5228, 0.8981], ["N", 0.6662, 0.0696, 0.8352], ["Hf", 0.2751, 0.773, 0.719], ["N", 0.91, 0.6885, 0.7891], ["N", 0.0839, 0.9832, 0.5078], ["O", 0.0322, 0.2877, 0.5272]]}, "definitions": "The barrier for holes is the channel's valence edge less the insulator's, and that for electrons is the insulator's conduction edge less the channel's. By our own rule, the glass's valence edge passes over one filled level for every 20 anions, which in oxides usually puts it 0.2 to 0.7 eV under the highest, and with nitrogen can put it further. Its conduction edge passes over up to as many empty levels that are spread over fewer than ten atoms.", "run_times": ["r²SCAN and HSE06 on the channel's crystal in our DFT code (8 atoms): 44 s on 16 vCPUs (Intel Xeon).", "melt, quench and vibrations of the glass with PET-MAD, 6 runs (96 atoms): 1,234 to 2,062 s each on 4 vCPUs (AMD EPYC, Intel Xeon).", "r²SCAN relaxation of the glass in our DFT code, 6 runs (96 atoms): 210 to 703 s each on 16 vCPUs (AMD EPYC, Intel Xeon).", "levels of the glass in our DFT code, once with HSE06 and twice with dielectric-dependent PBE0, 6 runs (96 atoms): 245 to 537 s each on 16 vCPUs (AMD EPYC, Intel Xeon).", "melt and quench of the insulator on the channel with PET-MAD, 10 runs (228 atoms): 616 to 1,154 s each on 16 vCPUs (AMD EPYC, Intel Xeon).", "r²SCAN relaxation of the stack in our DFT code, 10 runs (228 atoms): 273 to 1,086 s each on 16 vCPUs (AMD EPYC, Intel Xeon)."]}